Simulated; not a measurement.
{"material": "amorphous Si₅₆C₃₁H₇O₆ at 2.171 g/cm³", "nominal_atomic_percent": {"C": 31.0, "H": 7.0, "O": 6.0, "Si": 56.0}, "how_its_cells_were_made": "Learned potentials (NEPs) cooled 6 melts of about 105 atoms (starting temperature 3100 to 3600 K) at 6.9 to 110 K/ps, at the stated density. Of several coolings of each, the amorphous one of lowest energy was annealed by the learned potential PET-MAD. The amorphous ones were 5 from the NEP fitted to PBEsol. VASP, in r²SCAN+rVV10 without spin, then relaxed each glass's atoms at 0 K. Springs hindered gas molecules from forming while it was hot, and O from bonding to C or H. The density is an input. So fast a quench leaves far more dangling bonds than a real film has, and the composition may really crystallise or unmix.", "remarks": ["Some of these results are doubtful; see the notes after them."], "cell": "Number 3 of 5. One cell's values scatter about the glass's.", "atoms_in_the_cell": {"C": 33, "H": 8, "O": 6, "Si": 60}, "structure": {"method": "A learned potential's quench, last relaxed in r²SCAN+rVV10 by our DFT code.", "cubic_cell_side_angstrom": 11.868, "positions_angstrom": {"C": [[11.53, 4.44, 1.61], [4.14, 6.58, 4.58], [10.09, 2.57, 8.74], [2.75, 5.14, 2.62], [9.73, 2.67, 0.26], [10.22, 11.27, 3.98], [8.05, 9.85, 5.69], [1.44, 10.34, 3.24], [9.5, 10.33, 10.11], [5.33, 11.31, 6.46], [1.5, 7.42, 4.26], [10.9, 5.02, 10.4], [0.09, 1.12, 2.08], [11.22, 7.69, 2.21], [10.54, 10.42, 7.27], [9.11, 11.81, 1.05], [7.51, 0.48, 4.66], [0.52, 10.2, 9.26], [11.16, 6.01, 6.12], [11.47, 10.13, 0.46], [1.16, 2.82, 9.7], [6.67, 11.01, 10.63], [9.34, 7.65, 11.59], [11.43, 0.64, 10.91], [10.34, 7.67, 8.85], [7.65, 9.1, 8.53], [8.04, 0.34, 7.93], [9.24, 2.35, 3.01], [1.39, 5.58, 8.39], [2.09, 5.34, 11.44], [2.74, 8.0, 9.97], [2.04, 8.2, 1.13], [1.09, 8.38, 7.15]], "H": [[11.04, 3.79, 4.59], [0.34, 3.41, 7.08], [7.95, 2.93, 7.07], [3.48, 7.2, 7.44], [5.07, 5.48, 6.92], [4.25, 4.74, 9.77], [6.64, 5.61, 5.09], [0.69, 0.64, 4.75]], "O": [[0.24, 7.5, 11.05], [10.86, 8.7, 5.15], [8.59, 7.06, 6.73], [9.78, 1.6, 5.92], [1.81, 4.85, 5.53], [6.11, 7.76, 6.35]], "Si": [[1.39, 1.4, 10.82], [10.58, 6.05, 2.47], [1.54, 4.68, 1.26], [2.09, 10.08, 6.86], [0.77, 5.0, 6.82], [8.73, 6.15, 0.87], [10.25, 5.06, 4.62], [9.96, 10.06, 5.49], [5.53, 6.31, 5.78], [10.03, 4.44, 8.93], [0.28, 11.41, 7.78], [8.95, 8.55, 9.87], [5.14, 3.79, 0.91], [8.96, 1.87, 7.34], [11.23, 10.7, 10.55], [8.03, 3.75, 3.7], [0.16, 11.74, 3.57], [1.13, 4.62, 9.91], [2.76, 10.38, 4.61], [1.87, 1.54, 1.39], [4.44, 6.36, 2.66], [6.16, 1.68, 1.21], [4.91, 11.42, 4.68], [6.72, 5.18, 2.05], [9.09, 10.49, 2.47], [6.03, 9.64, 9.43], [0.21, 7.67, 5.61], [7.23, 10.53, 4.02], [4.33, 10.77, 7.88], [8.97, 10.63, 8.34], [3.89, 8.49, 1.29], [7.56, 8.38, 6.8], [4.51, 7.86, 10.75], [2.21, 7.22, 8.26], [7.27, 0.83, 9.64], [9.92, 6.45, 7.48], [2.17, 9.81, 10.11], [9.25, 1.02, 4.41], [10.74, 6.87, 10.49], [9.98, 1.75, 10.53], [3.37, 3.27, 2.43], [11.03, 0.06, 0.8], [8.51, 1.72, 1.33], [4.04, 5.3, 11.14], [0.12, 2.14, 8.42], [3.35, 11.86, 9.9], [7.15, 11.52, 6.36], [5.39, 0.39, 11.18], [0.97, 8.34, 2.7], [2.4, 5.77, 4.32], [11.52, 8.98, 8.17], [3.18, 8.13, 4.6], [8.4, 11.24, 11.25], [2.69, 11.05, 1.87], [6.17, 1.55, 3.81], [10.83, 2.67, 1.98], [1.45, 9.85, 0.4], [1.79, 7.21, 11.43], [10.22, 4.44, 0.16], [10.29, 8.78, 1.13]]}}, "density": {"method": "It's an input.", "g_per_cm3": 2.17}, "pressure": {"method": "The static pressure at that density, in r²SCAN+rVV10 by our DFT code.", "known_error": "It was within 1.5 GPa of VASP's in 19 films. It depends on the quench, and isn't a prediction of a deposited film's stress.", "gpa": -6.1}, "thermal_conductivity": {"method": "Calculated by the harmonic theory of Allen and Feldman, in r²SCAN+rVV10 without spin, by our plane-wave PAW DFT code. That relaxed the cell's atoms again at its volume, to 0.003 eV/Å, and found its force constants by perturbation theory, at 500 eV and the k-point (¼, ¼, ¼). They were interpolated to 4×4×4 wavevectors. The long-ranged forces of the Born charges are left out in this cell, where the filled and empty levels at that k-point, which may be a defect's, lie within 0.5 eV, and the levels there are smeared by 0.05 eV. A mode's diffusivity sums its couplings to the others by the heat flux, and we gave that sum's delta function a Gaussian's standard deviation of 1.3 meV, which is four spacings of the lower half of the modes. The modes have Bose–Einstein statistics, and the structure is frozen at every temperature. Anharmonicity, the long free paths of sound waves, any electrons' heat and a film's interfaces are left out.", "known_error": "It failed its check, and can read far too low. For 17 films of silicon nitride, silicon and carbon at room temperature, it gave a median 0.7 of the measured value, and 0.4 to 1.0 for eight in ten. It told them apart no better than one constant does. Hydrogenated silicon came out at a third of the measured value, and a bulk diamond-like carbon at under a tenth. Three carbon films read 0.8 to 1.5 at room temperature, and 0.4 to 0.9 at 100 K.", "cautions": ["Some of these results are doubtful; see the notes after them."], "at_300_k_w_per_m_k": 0.67, "along_x_y_and_z_at_300_k_w_per_m_k": [0.578, 0.637, 0.795], "by_temperature_w_per_m_k": {"100 K": 0.331, "150 K": 0.476, "200 K": 0.569, "250 K": 0.629, "300 K": 0.67, "400 K": 0.718, "500 K": 0.744, "600 K": 0.76}, "notes_on_the_results": {"cautions": ["In this cell, halving or doubling the Gaussian changes the value at 100 K by 15%."]}}, "notes_on_the_results": {"remarks": ["1 of the 6 melts ended with crystallites or stacked layers, and is left out.", "The cells that count have small voids, as 4% of their volume lies over 2.5 Å from any atom."]}, "run_times": ["r²SCAN+rVV10 relaxation, perturbation theory and Allen–Feldman sums in our DFT code (107 atoms): 706 s on 16 vCPUs (AMD EPYC)."]}